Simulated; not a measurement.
{"material": "amorphous Sc₀.₆Ti₀.₄O₁.₇ on monolayer MoS₂", "family": "amorphous insulators on monolayer channels", "design": {"channel": "MoS2", "host": "Sc", "guest": "Ti", "share": 0.4, "nitrogen": 0}, "what": "one periodic stack of amorphous Sc₀.₆Ti₀.₄O₁.₇ and monolayer MoS₂, with two interfaces", "formula": "Mo12Sc26Ti17H8O77S24", "method": "A stack is periodic, with one perfect trigonal prismatic sheet of 12 formula units between the two faces of a film of the insulator. The film was melted and quenched alone by the learned potential PET-MAD, with every mass set to 25 u, and four hydrogens on each face, which extra anions balance (two H₂O in an oxide). Restraints kept it within 21 Å, the anions apart, and each hydrogen on an anion near its face. That potential, with D3's dispersion, laid the sheet on the film and set the stack's height. Then r²SCAN+rVV10 relaxed its atoms for up to about eight steps at Γ, and r²SCAN at one other k-point lined up the sheet and the film's middle by the potentials at their atoms. The insulator's edges are medians over 6 cells of the glass alone, which PET-MAD quenched and r²SCAN relaxed. They are from PBE0 with 1/ε∞ of exact exchange, in one snapshot of PET-MAD's zero-point and 300 K vibrations. The sheet is cut from the 2H crystal, as r²SCAN+rVV10 relaxes that. Its edges are the free sheet's in HSE06, each moved as spin–orbit coupling moves r²SCAN's. The code is our DFT code, but for the crystal, the spin–orbit shifts and the glass's ε∞, which are VASP's.", "check_against_measurements": {"summary": "This method failed its check, against 20 barriers for holes by photoemission on MoS₂ and WS₂ of one or more layers. A change of insulator was 1.31 eV off (root mean square), where 0.5 was allowed and predicting no change gives 1.28. The values were 1.0 eV off, and the worst, one each of TiO₂ and ZnO, 2.5 eV. Three changes of channel on silica were 0.95 eV off, against 0.57. Six conduction edges by internal photoemission were from 0.4 eV too low to 1.4 eV too high. These figures are from before hydrogen was tethered to the anions in the melt. The channel's gap, which the barrier for electrons subtracts, is unchecked, as are the density, the permittivity and the bonds.", "properties": {}}, "caveats": ["The barriers rest on the dipoles of the film's faces, which the potential and the assumed amount of hydrogen set, and the standard errors leave that out. The potential feels no long-range field, and nothing keeps a film unpolarised. So a stack's barriers are for the film's middle, between faces whose own can differ by 2 eV. An insulator that is grown on a sheet may meet it quite differently, and its screening of the sheet's gap isn't included.", "A stack has a gap if r²SCAN gives it over 0.3 eV at its one k-point. The others are averaged in, and the mean is unsound if they are the majority.", "By our own rule, a cell is partly crystallised if its cations' strongest Bragg peak is over half a perfect crystal's. Glassy ones have 0.15 to 0.4 of it, and some lie between.", "The hybrid's gaps of these glasses can miss those of real films by about 2 eV either way. Silica's is 9.9 eV against a measured 8.9 (Afanas'ev and Stesmans, 2000).", "The quick quench leaves defects in some films, such as molecules of water, or silicon with under four anions."], "this_stack": {"electron_barrier_ev": 1.485, "hole_barrier_ev": 1.66, "r2scan_gap_at_one_k_point_ev": 2.136}, "mean_of_all_stacks": {"electron_barrier_ev": 1.557, "hole_barrier_ev": 1.588, "percent_with_a_gap": 100.0}, "partly_crystallised": false, "strongest_bragg_peak_of_the_cations": 0.264, "closest_pair_across_without_hydrogen": {"atoms": "S–O", "angstrom": 3.04}, "hydrogens_on_no_anion": 0, "oxygens_with_two_or_more_hydrogens": 0, "quench_ps": 14.1, "structure_from_learned_potential": {"lattice_angstrom": [[11.0, 0.0, 0.0], [-5.5, 9.526, 0.0], [0.0, 0.0, 24.305]], "sites_fractional": [["Mo", 0.168, 0.6631, 0.0568], ["S", 0.8353, 0.3297, 0.9927], ["S", 0.8346, 0.3299, 0.1207], ["Mo", 0.3351, 0.9966, 0.0565], ["S", 0.0023, 0.6634, 0.9925], ["S", 0.002, 0.6643, 0.1207], ["Mo", 0.1682, 0.1631, 0.0566], ["S", 0.8352, 0.83, 0.9927], ["S", 0.8361, 0.8306, 0.1204], ["Mo", 0.3334, 0.4953, 0.0576], ["S", 0.002, 0.1639, 0.9928], ["S", 0.0018, 0.1631, 0.1207], ["Mo", 0.5015, 0.8295, 0.0571], ["S", 0.168, 0.4962, 0.9932], ["S", 0.1669, 0.4966, 0.1212], ["Mo", 0.5019, 0.33, 0.0568], ["S", 0.1688, 0.997, 0.9925], ["S", 0.1685, 0.9967, 0.1204], ["Mo", 0.6688, 0.663, 0.0567], ["S", 0.335, 0.3306, 0.993], ["S", 0.3339, 0.3287, 0.1209], ["Mo", 0.8355, 0.9968, 0.0566], ["S", 0.4992, 0.6608, 0.994], ["S", 0.502, 0.6629, 0.1212], ["Mo", 0.6686, 0.1634, 0.0567], ["S", 0.3353, 0.8294, 0.9926], ["S", 0.3345, 0.8305, 0.1207], ["Mo", 0.8364, 0.4968, 0.0565], ["S", 0.5021, 0.1634, 0.9927], ["S", 0.5016, 0.1633, 0.1207], ["Mo", 0.0022, 0.83, 0.0564], ["S", 0.6695, 0.4965, 0.9931], ["S", 0.671, 0.4978, 0.1199], ["Mo", 0.0012, 0.3296, 0.057], ["S", 0.6682, 0.9962, 0.9929], ["S", 0.6691, 0.9973, 0.1207], ["O", 0.5336, 0.0694, 0.7185], ["Ti", 0.5889, 0.656, 0.7164], ["Sc", 0.132, 0.1992, 0.3213], ["O", 0.2903, 0.0289, 0.5505], ["O", 0.2654, 0.6668, 0.83], ["O", 0.1911, 0.5511, 0.6808], ["O", 0.636, 0.9993, 0.8227], ["O", 0.279, 0.1414, 0.7032], ["O", 0.7292, 0.6144, 0.7688], ["O", 0.6774, 0.8743, 0.7352], ["Sc", 0.3145, 0.5396, 0.6129], ["O", 0.5979, 0.7507, 0.8781], ["Sc", 0.5665, 0.5282, 0.5099], ["O", 0.279, 0.1559, 0.289], ["O", 0.5157, 0.2307, 0.322], ["Sc", 0.4797, 0.7798, 0.8246], ["Ti", 0.899, 0.3298, 0.3603], ["O", 0.6436, 0.3028, 0.6196], ["O", 0.7576, 0.714, 0.6722], ["Sc", 0.0032, 0.311, 0.5719], ["Sc", 0.9307, 0.64, 0.5504], ["Sc", 0.9392, 0.7264, 0.7232], ["O", 0.2555, 0.9452, 0.4537], ["O", 0.5185, 0.4633, 0.6843], ["Ti", 0.4482, 0.3422, 0.2903], ["O", 0.3077, 0.3916, 0.3005], ["O", 0.0487, 0.6899, 0.4789], ["Sc", 0.7619, 0.0009, 0.3686], ["O", 0.5983, 0.5155, 0.8755], ["Ti", 0.9309, 0.8789, 0.334], ["Sc", 0.7181, 0.2199, 0.6736], ["Sc", 0.5768, 0.145, 0.7939], ["O", 0.9678, 0.8463, 0.5278], ["Ti", 0.5652, 0.9626, 0.5823], ["O", 0.6823, 0.2536, 0.4517], ["O", 0.0825, 0.6967, 0.3533], ["Ti", 0.3345, 0.1452, 0.489], ["Ti", 0.1257, 0.6634, 0.6431], ["O", 0.4847, 0.3114, 0.5135], ["Sc", 0.6822, 0.3323, 0.5376], ["O", 0.5299, 0.47, 0.3532], ["O", 0.0134, 0.915, 0.6752], ["Ti", 0.2482, 0.8418, 0.515], ["Sc", 0.2652, 0.7511, 0.379], ["O", 0.9111, 0.2933, 0.6432], ["Sc", 0.708, 0.495, 0.6488], ["O", 0.1634, 0.13, 0.4851], ["Sc", 0.2577, 0.551, 0.763], ["Sc", 0.8298, 0.9334, 0.6596], ["O", 0.031, 0.3433, 0.3072], ["O", 0.6794, 0.0152, 0.6473], ["O", 0.4236, 0.8768, 0.5274], ["O", 0.7836, 0.1999, 0.7573], ["O", 0.7284, 0.8117, 0.3462], ["O", 0.7064, 0.5143, 0.4432], ["O", 0.4077, 0.8672, 0.6322], ["O", 0.012, 0.4601, 0.4127], ["Sc", 0.2045, 0.7959, 0.7852], ["Sc", 0.6054, 0.3385, 0.3955], ["O", 0.0431, 0.4001, 0.7661], ["O", 0.8833, 0.1911, 0.4123], ["Sc", 0.1057, 0.53, 0.4877], ["Sc", 0.9273, 0.5902, 0.4039], ["O", 0.937, 0.0381, 0.8146], ["Ti", 0.0502, 0.2032, 0.4548], ["O", 0.3194, 0.6115, 0.3529], ["Ti", 0.7863, 0.0391, 0.7768], ["O", 0.2854, 0.7014, 0.4609], ["O", 0.3972, 0.1897, 0.4139], ["Sc", 0.0495, 0.9064, 0.4462], ["Sc", 0.4907, 0.744, 0.4907], ["Ti", 0.5031, 0.8915, 0.6945], ["O", 0.6432, 0.8681, 0.5561], ["O", 0.9402, 0.012, 0.5923], ["O", 0.3716, 0.9872, 0.823], ["O", 0.4918, 0.3003, 0.7844], ["O", 0.2444, 0.3486, 0.7436], ["O", 0.3683, 0.941, 0.3437], ["O", 0.4856, 0.6892, 0.6681], ["O", 0.6505, 0.1301, 0.5433], ["O", 0.8003, 0.4209, 0.3535], ["O", 0.1515, 0.771, 0.7013], ["O", 0.8951, 0.7583, 0.3969], ["Ti", 0.7306, 0.1272, 0.4728], ["Ti", 0.3481, 0.4767, 0.3738], ["O", 0.1666, 0.5695, 0.5742], ["O", 0.1683, 0.3342, 0.6196], ["O", 0.9426, 0.0966, 0.7144], ["O", 0.067, 0.8776, 0.7797], ["Ti", 0.3291, 0.0752, 0.3498], ["O", 0.7789, 0.4141, 0.7137], ["Sc", 0.6707, 0.658, 0.4028], ["O", 0.8875, 0.1439, 0.514], ["O", 0.541, 0.4167, 0.2276], ["O", 0.9925, 0.6117, 0.7805], ["O", 0.18, 0.3006, 0.3957], ["O", 0.1233, 0.3577, 0.4985], ["Ti", 0.3839, 0.3131, 0.727], ["O", 0.4686, 0.6126, 0.7781], ["O", 0.3801, 0.7938, 0.7485], ["O", 0.1215, 0.0033, 0.3657], ["Sc", 0.0965, 0.9637, 0.595], ["O", 0.7176, 0.5384, 0.5634], ["O", 0.9027, 0.4344, 0.5329], ["O", 0.9346, 0.6028, 0.6391], ["O", 0.6824, 0.7371, 0.48], ["Sc", 0.0908, 0.0437, 0.742], ["O", 0.7302, 0.1494, 0.3305], ["O", 0.9321, 0.0459, 0.3164], ["O", 0.9608, 0.7928, 0.2781], ["O", 0.7399, 0.3628, 0.8264], ["O", 0.1331, 0.7877, 0.5823], ["Ti", 0.647, 0.4657, 0.8141], ["O", 0.4407, 0.585, 0.5465], ["O", 0.4597, 0.5633, 0.4363], ["O", 0.6354, 0.9564, 0.4405], ["Sc", 0.8328, 0.9245, 0.519], ["Sc", 0.0635, 0.3115, 0.6927], ["Ti", 0.8899, 0.4244, 0.7729], ["O", 0.9245, 0.9961, 0.4405], ["H", 0.5397, 0.4917, 0.2077], ["H", 0.1112, 0.4364, 0.302], ["H", 0.0104, 0.7458, 0.2933], ["H", 0.6507, 0.154, 0.3156], ["H", 0.6547, 0.8149, 0.9064], ["H", 0.922, 0.9818, 0.847], ["H", 0.5981, 0.6074, 0.8788], ["H", 0.3407, 0.0145, 0.8554]]}, "structure_after_r2scan": {"lattice_angstrom": [[11.0, 0.0, 0.0], [-5.5, 9.526, 0.0], [0.0, 0.0, 24.305]], "sites_fractional": [["Mo", 0.193, 0.6172, 0.0534], ["S", 0.8594, 0.2837, 0.9892], ["S", 0.8597, 0.2841, 0.118], ["Mo", 0.3595, 0.9504, 0.0533], ["S", 0.0262, 0.6169, 0.989], ["S", 0.0264, 0.6175, 0.1176], ["Mo", 0.1927, 0.1168, 0.0532], ["S", 0.8583, 0.7831, 0.9892], ["S", 0.86, 0.7834, 0.1179], ["Mo", 0.3586, 0.4494, 0.0541], ["S", 0.0256, 0.1166, 0.9893], ["S", 0.0266, 0.1171, 0.1179], ["Mo", 0.5259, 0.7837, 0.0541], ["S", 0.1928, 0.4501, 0.9894], ["S", 0.1919, 0.4503, 0.118], ["Mo", 0.5262, 0.2841, 0.0536], ["S", 0.193, 0.9503, 0.9889], ["S", 0.1926, 0.9501, 0.1175], ["Mo", 0.6928, 0.6164, 0.0539], ["S", 0.3596, 0.2842, 0.9892], ["S", 0.3583, 0.282, 0.1178], ["Mo", 0.8596, 0.9501, 0.0539], ["S", 0.5249, 0.6158, 0.9907], ["S", 0.5259, 0.6166, 0.1182], ["Mo", 0.693, 0.1178, 0.0538], ["S", 0.3605, 0.7838, 0.9891], ["S", 0.3588, 0.7839, 0.1179], ["Mo", 0.8597, 0.4504, 0.0535], ["S", 0.5265, 0.1177, 0.9892], ["S", 0.5257, 0.1172, 0.1178], ["Mo", 0.026, 0.7836, 0.0532], ["S", 0.6931, 0.4504, 0.9894], ["S", 0.6936, 0.4499, 0.1179], ["Mo", 0.0258, 0.2835, 0.0536], ["S", 0.6931, 0.951, 0.9903], ["S", 0.6932, 0.951, 0.1182], ["O", 0.5346, 0.089, 0.7189], ["Ti", 0.5838, 0.6722, 0.7171], ["Sc", 0.1207, 0.2245, 0.3177], ["O", 0.282, 0.0411, 0.553], ["O", 0.2589, 0.682, 0.8296], ["O", 0.1825, 0.5617, 0.6807], ["O", 0.6326, 0.014, 0.8225], ["O", 0.276, 0.1565, 0.705], ["O", 0.7221, 0.626, 0.7678], ["O", 0.677, 0.8905, 0.7353], ["Sc", 0.3096, 0.5559, 0.6144], ["O", 0.5888, 0.7647, 0.8802], ["Sc", 0.555, 0.5349, 0.5106], ["O", 0.2655, 0.1767, 0.2894], ["O", 0.5042, 0.2467, 0.3209], ["Sc", 0.4734, 0.7967, 0.8258], ["Ti", 0.888, 0.3425, 0.3624], ["O", 0.6423, 0.3163, 0.6203], ["O", 0.752, 0.7308, 0.6727], ["Sc", 0.9982, 0.2513, 0.5776], ["Sc", 0.917, 0.6566, 0.5524], ["Sc", 0.9336, 0.7414, 0.7235], ["O", 0.2525, 0.9516, 0.4575], ["O", 0.5122, 0.4789, 0.6852], ["Ti", 0.4374, 0.3612, 0.29], ["O", 0.2997, 0.4151, 0.3007], ["O", 0.0413, 0.707, 0.4813], ["Sc", 0.7507, 0.0107, 0.3652], ["O", 0.6035, 0.5382, 0.8777], ["Ti", 0.9264, 0.8907, 0.3369], ["Sc", 0.7206, 0.2353, 0.6733], ["Sc", 0.5752, 0.161, 0.7949], ["O", 0.9579, 0.8621, 0.5308], ["Ti", 0.5612, 0.9756, 0.5822], ["O", 0.6725, 0.2625, 0.4501], ["O", 0.0731, 0.7055, 0.3599], ["Ti", 0.3265, 0.1515, 0.49], ["Ti", 0.1158, 0.6748, 0.6433], ["O", 0.4778, 0.319, 0.513], ["Sc", 0.6774, 0.3446, 0.5377], ["O", 0.519, 0.4835, 0.3537], ["O", 0.0079, 0.9303, 0.6746], ["Ti", 0.2393, 0.8411, 0.5185], ["Sc", 0.257, 0.7702, 0.3851], ["O", 0.9109, 0.2969, 0.6396], ["Sc", 0.6989, 0.5057, 0.6499], ["O", 0.1565, 0.1402, 0.4855], ["Sc", 0.254, 0.5679, 0.7635], ["Sc", 0.8246, 0.9483, 0.661], ["O", 0.0216, 0.3609, 0.3077], ["O", 0.6758, 0.0278, 0.6476], ["O", 0.4214, 0.8902, 0.5273], ["O", 0.7835, 0.2154, 0.7582], ["O", 0.7219, 0.8227, 0.3468], ["O", 0.694, 0.5225, 0.4441], ["O", 0.4049, 0.8892, 0.6328], ["O", 0.9962, 0.4627, 0.4178], ["Sc", 0.199, 0.8124, 0.7857], ["Sc", 0.5925, 0.3476, 0.3953], ["O", 0.0398, 0.4191, 0.7673], ["O", 0.8717, 0.1956, 0.4109], ["Sc", 0.0863, 0.5288, 0.4959], ["Sc", 0.9151, 0.597, 0.4096], ["O", 0.9367, 0.0553, 0.8155], ["Ti", 0.0393, 0.2087, 0.4534], ["O", 0.3133, 0.6317, 0.3575], ["Ti", 0.7847, 0.0545, 0.7777], ["O", 0.2701, 0.7046, 0.4657], ["O", 0.3856, 0.1963, 0.414], ["Sc", 0.0461, 0.9122, 0.4476], ["Sc", 0.4782, 0.7503, 0.4918], ["Ti", 0.4991, 0.91, 0.6947], ["O", 0.6383, 0.8781, 0.5578], ["O", 0.9447, 0.0457, 0.5929], ["O", 0.3693, 0.0028, 0.8238], ["O", 0.4862, 0.3189, 0.7861], ["O", 0.2382, 0.3629, 0.746], ["O", 0.3553, 0.954, 0.3437], ["O", 0.478, 0.7046, 0.6693], ["O", 0.6475, 0.1423, 0.5427], ["O", 0.7911, 0.434, 0.3555], ["O", 0.1438, 0.7821, 0.7022], ["O", 0.8851, 0.7668, 0.3993], ["Ti", 0.7171, 0.1326, 0.4702], ["Ti", 0.3384, 0.4931, 0.3748], ["O", 0.1811, 0.6136, 0.5746], ["O", 0.1756, 0.3456, 0.6239], ["O", 0.9385, 0.1119, 0.7146], ["O", 0.0623, 0.8936, 0.7796], ["Ti", 0.319, 0.0904, 0.3483], ["O", 0.7759, 0.4262, 0.7146], ["Sc", 0.6612, 0.6678, 0.403], ["O", 0.8705, 0.1399, 0.5097], ["O", 0.5281, 0.4363, 0.2264], ["O", 0.9837, 0.6277, 0.782], ["O", 0.1686, 0.3124, 0.3954], ["O", 0.1027, 0.3543, 0.5041], ["Ti", 0.3783, 0.3292, 0.7283], ["O", 0.4652, 0.6314, 0.7791], ["O", 0.3771, 0.8126, 0.7493], ["O", 0.1153, 0.006, 0.3678], ["Sc", 0.096, 0.9791, 0.5957], ["O", 0.7042, 0.5499, 0.5654], ["O", 0.8892, 0.4631, 0.5304], ["O", 0.9245, 0.6148, 0.6404], ["O", 0.6717, 0.7455, 0.4801], ["Sc", 0.0867, 0.0604, 0.7424], ["O", 0.7194, 0.1628, 0.3305], ["O", 0.927, 0.0585, 0.318], ["O", 0.9536, 0.8015, 0.2811], ["O", 0.7325, 0.3752, 0.8273], ["O", 0.1216, 0.8033, 0.585], ["Ti", 0.6428, 0.4819, 0.8155], ["O", 0.4326, 0.5956, 0.5478], ["O", 0.4492, 0.5722, 0.438], ["O", 0.6234, 0.9615, 0.4382], ["Sc", 0.8199, 0.9291, 0.5161], ["Sc", 0.0606, 0.3309, 0.6948], ["Ti", 0.8853, 0.4405, 0.7747], ["O", 0.9211, 0.0043, 0.4392], ["H", 0.5323, 0.5161, 0.2079], ["H", 0.0977, 0.4558, 0.3014], ["H", 0.0033, 0.7553, 0.2968], ["H", 0.6453, 0.1717, 0.3127], ["H", 0.6547, 0.8375, 0.9042], ["H", 0.9257, 0.9993, 0.8477], ["H", 0.5989, 0.6284, 0.88], ["H", 0.3359, 0.0336, 0.8546]]}, "definitions": "The barrier for holes is the channel's valence edge less the insulator's, and that for electrons is the insulator's conduction edge less the channel's. By our own rule, the glass's valence edge passes over one filled level for every 20 anions, which in oxides usually puts it 0.2 to 0.7 eV under the highest, and with nitrogen can put it further. Its conduction edge passes over up to as many empty levels that are spread over fewer than ten atoms.", "run_times": ["r²SCAN and HSE06 on the channel in our DFT code, 2 runs (3 to 12 atoms): 8 to 30 s each on 16 vCPUs (AMD EPYC, Intel Xeon).", "melt, quench and vibrations of the glass with PET-MAD, 6 runs (108 atoms): 1,281 to 2,616 s each on 4 vCPUs (AMD EPYC, Intel Xeon).", "r²SCAN relaxation of the glass in our DFT code, 6 runs (108 atoms): 129 to 663 s each on 16 vCPUs (AMD EPYC, Intel Xeon).", "levels of the glass in our DFT code, once with HSE06 and twice with dielectric-dependent PBE0, 6 runs (108 atoms): 391 to 522 s each on 16 vCPUs (AMD EPYC, Intel Xeon).", "melt and quench of the film with PET-MAD, 16 runs (128 atoms): 1,856 to 2,106 s each on 4 vCPUs (AMD EPYC).", "relaxation of the sheet on the film with PET-MAD and D3, 16 runs (164 atoms): 491 to 1,086 s each on 4 vCPUs (AMD EPYC).", "r²SCAN+rVV10 relaxation of the stack in our DFT code, 16 runs (164 atoms): 78 to 210 s each on 16 vCPUs (AMD EPYC, Intel Xeon)."]}